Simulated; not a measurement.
{"fragment": "CH2CHC(O)CHCCHC", "formula": "C7H5O", "face": "Ni(111)", "about": "Part of a network of reactions for the thermal atomic layer deposition of Ni on itself. The slab was cut from the crystal at rev-vdW-DF2's lattice (a = 3.497 Å), and is 6.1 Å thick, with its lowest 50% of atoms held. It's a magnet in rev-vdW-DF2, with up to 0.7 μB on an atom, and the learned potentials that proposed its structures take no spin. In rev-vdW-DF2's tests of this slab with Cl, CO and an adatom, a finer k-mesh than the energies' moved an energy of adsorption by up to 0.01 eV (0.8%), a wider cell (where the site was the same) by 0.007 eV (0.4%), and more held layers by 0.01 eV (0.6%), where the percentages are of those energies' mean size. r²SCAN+rVV10 makes the clean slab a stronger magnet than rev-vdW-DF2 does (0.81 μB an atom against 0.65), and can stand apart on it: counted from CH₄ and H₂, it puts a C atom 0.48 eV higher, against at most 0.13 on the pure metals without spin.", "method": "Plane-wave PAW DFT. rev-vdW-DF2 made the structures and vibrations, from starts that learned potentials proposed, and r²SCAN+rVV10, optB88-vdW and RPBE are single points on those structures. optB88-vdW is close kin to rev-vdW-DF2, so their agreement shows little, and RPBE has no dispersion, so it binds large fragments too weakly. A star marks what is adsorbed. Each fragment is alone in its cell on a clean face, where a film that grows is crowded and rough. Energies are electronic, with no zero-point energy unless they say so. The slab is Ni64, with its lowest 32 atoms held, in a cell of 0.85 nm² by 22.5 Å, with a dipole correction. Its k-mesh is 2×2 shifted for structures and 3×3 shifted for energies, which are extrapolated from a Gaussian smearing of 0.2 eV. Each energy had a search for lower electronic states. rev-vdW-DF2's also tested for a magnet, and the other methods have spin only where it found one. Free molecules and solids were relaxed in rev-vdW-DF2 too, in cells and meshes of their own, and each method has one cutoff for them and the slab. Atoms count as bonded within 1.22 times the sum of their covalent radii plus 0.1 Å, and hollows of different stacking aren't told apart. Wavenumbers are with the slab held still, so by the reduced mass the stretch of a bond to one of its atoms is too low, by up to about half where that atom is much the lighter.", "search": "The learned potential PET-MAD relaxed 112 starts, which were made by docking it at random sites. It then tried 96 changes to the lowest. Another learned potential relaxed 144 more starts. DFT relaxed 5 of the proposed structures.", "known_errors": ["Against 9 binding energies of H, O and small molecules on Ru, Rh and Ir, derived from measurements, the mean absolute error was 0.33 eV (29% of the mean size) in rev-vdW-DF2, 0.49 (43%) in r²SCAN+rVV10, 0.33 (29%) in optB88-vdW and 0.29 (25%) in RPBE. In rev-vdW-DF2, all of them were too strong. RPBE's error is mostly that of NH₃ and two alkanes, which it binds too weakly or not at all. In rev-vdW-DF2, 7 differences between them of over 0.2 eV (0.61 on average) were 25% off, and 100% had the right sign. So rev-vdW-DF2 missed our pass mark (0.2 eV and 25%, with differences under 50% off and 85% right in sign). Trends between faces are barely tested. No measured case had a halogen, a precursor or a large ligand, or was on Mo or a compound.", "A random 75 early fragments were searched again, about three times as hard and from another seed. In rev-vdW-DF2 that found a state over 0.1 eV lower (3% of a mean formation energy) in 6 of them, by at most 0.8 eV. The larger ones among them had had about 50 to 65 starts on PET-MAD, where later ones have 112."], "first_starts_that_became_something_else_on_PET-MAD": {"cyclo[C(O)CH(CH2)CCHCCH]*": 4, "cyclo[C(CHCH2)CHCCHCO]*": 1, "CH2CHC(O)CH(C)CCH*": 1, "[CH2][CH][C]([O])[CH]1[C]2[CH][C]21*": 1, "others": 3}, "formation_energy_eV": {"reaction": "7 CH4(g) + H2O(g) → CH2CHC(O)CHCCHC* + 12.5 H2(g)", "rev-vdW-DF2": 7.76, "r²SCAN+rVV10": 8.55, "optB88-vdW": 7.84, "RPBE": 10.89, "range": "3.13 eV, 36% of their mean size (0.79 eV without RPBE)", "signs": "agree"}, "in_rev-vdW-DF2": {"bonded": "C to 3 Ni (×2); C to 1 Ni (×4); O to 1 Ni; C to 2 Ni", "bonds_to_the_slab_Å": {"C1–Ni(s)": [1.83, 1.84, 1.93], "C2–Ni(s)": [2.07], "C4–Ni(s)": [1.92, 2.21, 2.23], "C5–Ni(s)": [2.04], "C7–Ni(s)": [2.24], "O8–Ni(s)": [1.92], "C9–Ni(s)": [2.0], "C11–Ni(s)": [2.08, 2.3]}, "own_bonds_Å": {"C1–C2": 1.42, "C2–C4": 1.45, "C4–C5": 1.44, "C5–C7": 1.47, "C7–O8": 1.32, "C7–C9": 1.46, "C9–C11": 1.45}, "bader_charge_e": -1.32, "bader_charges_e": {"C1": -0.43, "C2": -0.07, "C4": -0.24, "C5": -0.11, "C7": 0.64, "O8": -1.06, "C9": -0.11, "C11": -0.21}, "work_function_eV": {"clean": 5.33, "with_it": 4.64}, "d_band_centre_of_the_bonded_atoms_when_clean_eV": -1.46, "moment_of_the_cell_μB": {"clean": 41.45, "with_it": 38.25}, "largest_move_of_a_slab_atom_Å": 0.14, "wavenumbers_cm-1": "80 136 181 258 284 304 329 364 397 416 418 434 482 500 514 574 628 636 779 811 821 836 937 1015 1070 1106 1115 1164 1171 1261 1295 1323 1342 1378 2847 2961 2987 2995 3042", "poses_and_their_eV_above_it_on_the_structures_mesh": [["C to 3 Ni (×2); C to 1 Ni (×4); O to 1 Ni; C to 2 Ni", 0.0], ["C to 3 Ni (×2); C to 1 Ni (×5); O to 1 Ni", 0.06], ["C to 3 Ni (×2); C to 1 Ni (×5); O to 1 Ni", 0.08], ["C to 3 Ni (×2); C to 1 Ni (×4); O to 1 Ni", 0.21]], "structure_Å": "C1 0.00 0.00 1.20; C2 1.11 0.33 2.01; H3 1.03 1.02 2.86; C4 2.39 -0.18 1.58; C5 3.62 0.40 2.05; H6 3.60 1.29 2.70; C7 4.92 -0.27 1.96; O8 6.01 0.47 2.01; C9 5.03 -1.72 1.99; H10 4.18 -2.30 2.37; C11 6.32 -2.35 1.84; H12 7.19 -1.70 2.07; H13 6.44 -3.34 2.31; Ni(s) -0.05 -1.40 0.03; Ni(s) -1.25 0.78 0.11; Ni(s) 1.25 0.89 0.02; Ni(s) 3.68 0.82 0.06; Ni(s) 2.43 -1.38 0.09; Ni(s) 4.89 -1.39 0.02; Ni(s) 6.20 0.82 0.13; Ni(s) 6.17 -3.48 0.09; Ni(s) 7.40 -1.41 0.04"}, "run_times": ["a search for a fragment's poses with the learned potential PET-MAD (77 atoms): 708 s on 16 vCPUs (AMD EPYC).", "relaxations with a learned potential, and not DFT (77 atoms): 14 s on one shared H100.", "rev-vdW-DF2 relaxation of a slab, 6 runs (64 to 77 atoms): 78 to 305 s each on 16 vCPUs (AMD EPYC, Intel Xeon).", "rev-vdW-DF2 single point on a slab, with a search for lower electronic states, 4 runs (64 to 77 atoms): 143 to 219 s each on 16 vCPUs (AMD EPYC, Intel Xeon).", "r²SCAN+rVV10 single point on a slab, with a search for lower electronic states, 2 runs (64 to 77 atoms): 550 to 1,179 s each on 16 vCPUs (Intel Xeon).", "optB88-vdW single point on a slab, with a search for lower electronic states, 2 runs (64 to 77 atoms): 158 to 324 s each on 16 vCPUs (AMD EPYC, Intel Xeon).", "RPBE single point on a slab, with a search for lower electronic states, 2 runs (64 to 77 atoms): 143 to 316 s each on 16 vCPUs (AMD EPYC, Intel Xeon).", "rev-vdW-DF2 force constants of an adsorbate by finite differences in the DFT code, 3 runs (77 atoms): 457 to 1,460 s each on 16 vCPUs (AMD EPYC, Intel Xeon)."]}